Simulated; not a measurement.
{"formula": "TiTa", "space_group": "P4/nmm", "property": "magnetic ground state among collinear orders", "method": {"name": "r²SCAN", "program": "dft", "known_error": "On metals with no moment on V to Ni or in an f shell in our tests, it told rightly whether a magnet has a net moment or is an antiferromagnet in 4 of 7, gave moments to 7 of 18 that have no magnetic order, and made weak magnets' moments several times too large. Its competing phases and elements may have used any of our builds. Put on one zero, their energies agreed within 0.13 meV per atom in nine of ten, but about one magnetic run in fifty ended in another state."}, "notes": ["The moments are spins alone, and a site's is that within a sphere whose radius is about 0.4 of its atom's shortest bond.", "The values with spin–orbit coupling rest on a further run, with no atom moved and the spins started along c. All the others leave it out.", "r²SCAN can give a metal moments that are too large, or that the real one lacks, and can choose the wrong order."], "caution": "Some of these results are doubtful; see the notes after them.", "structure": {"origin_choice": 2, "cell": {"a": 3.322, "c": 6.459}, "sites": [["Ti", "2c", 0.25, 0.25, 0.1293], ["Ta", "2c", 0.25, 0.25, 0.6216]], "relaxed_in": "r²SCAN", "starting_structure": "a calculated one from the Open Quantum Materials Database"}, "values": {"magnetic_order": "antiferromagnetic", "kind_of_order_is_decided_in_this_method": true, "net_moment_μB_per_formula_unit": 0.0, "site_moments_μB": {"Ti": [0.84, -0.84], "Ta": [0.15, -0.15]}, "with_spin_orbit": {"sizes_of_spin_moments_μB": {"Ti": 0.84, "Ta": 0.15}}, "without_it_on_the_same_k_points": {"sizes_of_spin_moments_μB": {"Ti": 0.85, "Ta": 0.15}}, "list_of_orders": [{"order": "the ground state's order (spins opposed in half of the Ti–Ti pairs at 2.87 Å, half at 5.33 Å and none at 6.44 Å)", "energy_meV_per_magnetic_atom": -13.5}, {"order": "spins opposed in half of the Ti–Ti pairs at 2.87 Å, half at 5.33 Å and half at 6.44 Å", "energy_meV_per_magnetic_atom": -10.6}, {"order": "spins opposed in half of the Ti–Ti pairs at 2.87 Å, half at 5.33 Å and all at 6.44 Å", "energy_meV_per_magnetic_atom": -7.1}, {"order": "parallel spins (0.7 μB on Ti)", "energy_meV_per_magnetic_atom": 0}]}, "ground_state": {"method": "r²SCAN", "program": "dft", "energy_above_hull_meV_per_atom": 76}, "notes_on_the_results": {"notes": ["By their coarse meshes of k-points, the list's energies can be several meV off.", "Another structure of this formula, one from OQMD in space group P2_1/m, lies 19 meV per atom below the crystal.", "Spins are opposed in half of the Ti–Ti pairs at 2.88 Å and in all at 3.32 Å. The spins form alternating (110) layers, 2.3 Å apart.", "This is the lowest state found from 12 collinear starts. The list's distances and energies, per Ti, are from rougher runs with fewer k-points, on the structure relaxed from parallel spins. With the two compared states relaxed and with the full k-points, this state lies 20 meV per Ti below parallel spins. The list leaves out further states, from +3.1 up.", "In its magnetic order, a distortion strains the crystal by up to 1.3%, which is averaged out in the structure that is given."]}}